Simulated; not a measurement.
{"formula": "CaY2Al", "space_group": "Immm", "property": "relaxed structure and formation energy", "method": {"name": "r²SCAN", "program": "dft", "known_error": "On alloys and other crystals with few anions or none in our tests, it missed measured formation enthalpies by 0.05 eV per atom and volumes by 1.5% on average. Its competing phases and elements may have used any of our builds. Put on one zero, their energies agreed within 0.13 meV per atom in nine of ten, but about one magnetic run in fifty ended in another state."}, "notes": ["A learned potential took the relaxation's first steps, and DFT finished it. No distortion of lower symmetry was looked for, except any that an order of spins or orbitals brings, so the crystal may be unstable against one.", "The hull is built from a list of measured and predicted phases of these elements, in the same method. Most of those were relaxed by a learned potential and then loosely by DFT, which in a few left the potential's cell as it was.", "In our tests the cohesive energies of 22 transition metals missed by 0.4 eV per atom on average, and a compound carries its elements' errors in proportion.", "The states at the Fermi level are averaged over about 0.1 eV.", "The formation energy is relative to fcc Ca, hcp Y (ferromagnetic in r²SCAN, unlike the real metal; the moments lower that metal by about 40 meV per Y atom) and fcc Al.", "Our list of phases has no other structure of this formula, so none was compared."], "structure": {"cell": {"a": 3.766, "b": 5.457, "c": 11.649}, "sites": [["Ca", "2a", 0, 0, 0], ["Y", "4j", 0.5, 0, 0.2909], ["Al", "2c", 0.5, 0.5, 0]], "relaxed_in": "r²SCAN", "before_relaxation": {"source": "a calculated one from the Alexandria database", "space_group": "Immm", "cell": {"a": 3.709, "b": 5.471, "c": 11.686}, "sites": [["Ca", "2a", 0, 0, 0], ["Y", "4j", 0.5, 0, 0.2896], ["Al", "2c", 0.5, 0.5, 0]]}}, "values": {"formation_energy_eV_per_atom": -0.139, "energy_above_hull_meV_per_atom": 113, "cohesive_energy_eV_per_atom": 3.62, "band_gap_eV": 0.0, "states_at_fermi_level_per_eV_per_atom": 0.57, "unenhanced_sommerfeld_coefficient_mJ_per_K2_per_mol_of_atoms": 1.35, "density_g_per_cm3": 3.4, "volume_Å3_per_atom": 29.93, "magnetic_order": "none", "dimensions_of_bonding": 3, "is_polar": false, "nearest_neighbours_Å": {"Y–Al": 3.08, "Ca–Al": 3.32}, "neighbours": {"Ca": "4 Al at 3.32 Å, 8 Y (4 at 3.66 and 4 at 3.88 Å) and 2 Ca at 3.77 Å", "Y": "2 Al at 3.08 Å (75° apart), 6 Y (4 at 3.45 and 2 at 3.77 Å) and 4 Ca (2 at 3.66 and 2 at 3.88 Å)", "Al": "4 Y at 3.08 Å and 4 Ca at 3.32 Å"}, "shortest_distances_of_other_pairs_Å": {"Al–Al": 3.77}, "lowest_mixture_of_other_formulas": [{"formula": "Y2Al", "space_group": "Pnma", "share_of_atoms": 0.75, "formation_energy_eV_per_atom": -0.336, "structure_is_from": "the Materials Project"}, {"formula": "Ca", "share_of_atoms": 0.25}], "energy_above_that_mixture_meV_per_atom": 113}, "notes_on_the_results": {"notes": ["No lower state came from starting with parallel or opposed spins."]}, "run_times": {"relaxation_and_ground_state": ["The learned potential PET-MAD, first guess at the structure, which DFT may not use (4 atoms): 9 s on 4 vCPUs (AMD EPYC).", "r²SCAN single point, 10 runs: from 6 s (4 atoms, 400 k-points, light settings) to 18 s (8 atoms, 160 k-points, spin-polarised, light settings) on 4 vCPUs (Intel Xeon), summing to 2.0 min.", "r²SCAN single point, 2 runs (8 atoms, spin-polarised, light settings): 10 s (200 k-points) and 12 s (216 k-points) on 16 vCPUs (Intel Xeon).", "r²SCAN relaxation (4 atoms, 320 k-points, 6 steps): 21 s on 4 vCPUs (Intel Xeon).", "r²SCAN relaxation (4 atoms, 1,728 k-points, 5 steps): 10 s on 16 vCPUs (Intel Xeon).", "r²SCAN single point with band energies (4 atoms, 432 k-points, bands at 307 k-points): 15 s on 4 vCPUs (Intel Xeon).", "Together these used 20 vCPU-minutes."]}}